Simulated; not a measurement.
{"formula": "CsUO2(SeO3)Cl", "space_group": "P2_1/c", "property": "elastic stiffness", "method": {"name": "r²SCAN, from the stresses under strains of about 1% with the atoms relaxed, at 0 K", "program": "dft", "known_error": "In our tests of r²SCAN on semiconductors and insulators without moments, the bulk modulus was typically 6% from the measured one (167 crystals), and the shear modulus 4%, mostly too high (57)."}, "notes": ["The constants are the independent ones, in Voigt's notation, with x along a and y in the plane of a and b.", "The first three moduli are a polycrystal's, as Hill's means of Reuss's and Voigt's bounds, and they give the sound speeds and the Debye temperature. The hydrostatic bulk modulus is a single crystal's, in the limit of zero pressure. The minimum conductivity is Cahill's estimate of what vibrations alone would carry in the same solid fully disordered, at high temperature, and isn't the crystal's.", "An elastically stable crystal can still have unstable vibrations.", "The values leave out spin–orbit coupling.", "The remaining notes are on the crystal's structure and ground state.", "Where empty 5f levels set the gap, that in r²SCAN can be far narrower than a hybrid functional's, and we haven't tested it against measurement.", "With spin–orbit coupling a gap in r²SCAN is usually too narrow, so it needn't be nearer the real one than the gap without."], "caution": "Some of these results are doubtful; see the notes after them.", "structure": {"cell": {"a": 6.58, "b": 11.068, "c": 12.471, "beta": 119.07}, "sites": [["Cs", "4e", 0.0838, 0.003, 0.3147], ["U", "4e", 0.4105, 0.1659, 0.0537], ["Se", "4e", 0.1889, 0.6634, 0.5326], ["Cl", "4e", 0.3633, 0.1069, 0.617], ["O", "4e", 0.0887, 0.1327, 0.0787], ["O", "4e", 0.211, 0.1989, 0.8959], ["O", "4e", 0.2817, 0.7337, 0.966], ["O", "4e", 0.3354, 0.5453, 0.5096], ["O", "4e", 0.3945, 0.6331, 0.2892]], "relaxed_in": "r²SCAN", "starting_structure": "a measured one from the Crystallography Open Database"}, "values": {"bulk_modulus_GPa": 14.7, "shear_modulus_GPa": 8.5, "young_modulus_GPa": 21.3, "poisson_ratio": 0.26, "elastically_stable": true, "elastic_constants_GPa": {"C11": 77.9, "C12": 7.7, "C13": 5.5, "C22": 22.8, "C23": 10.9, "C33": 12.6, "C44": 9.8, "C55": 6.7, "C66": 7.0, "C15": 3.5, "C25": 1.1, "C35": 1.4, "C46": 0.7}, "density_g_per_cm3": 4.73, "hydrostatic_bulk_modulus_GPa": 11.5, "bulk_modulus_bounds_GPa": [11.5, 17.9], "shear_modulus_bounds_GPa": [6.3, 10.6], "universal_anisotropy_index": 4.0, "bulk_over_shear_modulus": 1.74, "young_moduli_along_x_y_z_GPa": [73.6, 13.2, 7.2], "linear_compressibilities_along_x_y_z_per_TPa": [7.92, 8.18, 71.1], "longitudinal_sound_speed_km_per_s": 2.35, "transverse_sound_speed_km_per_s": 1.34, "mean_sound_speed_km_per_s": 1.49, "debye_temperature_K": 158, "minimum_lattice_thermal_conductivity_W_per_m_K": 0.36}, "ground_state": {"method": "r²SCAN", "program": "dft", "energy_above_hull_meV_per_atom": 0, "magnetic_order": "none"}, "notes_on_the_results": {"notes": ["The crystal is so anisotropic that its polycrystal's moduli are only a rough guide.", "The remaining notes are on the crystal's structure and ground state.", "The ground state's band edges weren't searched for again with spin–orbit coupling, so its gap with that may be too wide."]}, "run_times": {"this_property": ["r²SCAN relaxation in a fixed cell for the elastic constants, 9 runs (36 atoms, 24 k-points): from 32 s (6 steps) to 2.5 min (7 steps) on 16 vCPUs, summing to 12 min."]}}